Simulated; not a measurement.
{"formula": "Zr2Ti5Co2Rh", "space_group": "P4/mbm", "property": "orbital make-up of the electronic states", "method": {"name": "r²SCAN, with Löwdin's projections of the states", "program": "our DFT code", "known_error": "In our tests on 61 crystals, our DFT code and VASP agreed within 0.05 eV on a centre and 1 point on a share nine times in ten, but another choice of orbitals often changes a share by 10 to 60% of itself, and typically moves a centre by 0.1 eV, or by 0.3 for an early metal's d and 0.7 for a metal's p."}, "notes": ["Our DFT code projects the states on free atoms' orbitals, made orthogonal by Löwdin's method, and our own script averages over energy, so counts and shares are approximate.", "A shell's centre is the mean energy of the middle 80% of its filled states, over all its element's atoms, and its marks are the means around their 10% and 90% points. Its count includes its share of the bonds, so a formally empty shell has one too.", "Energies are from the Fermi level, and states are counted down to −12 eV, or −17 for Zr 4d and Ti 3d. A shell may have gaps between its marks, so its centre is a mean and needn't be a level. Weight in a distant band can pull a mark far out, and the centre too.", "Densities of states are of both spins, and are converged to about 5%, except beside narrow peaks and in dips. Those at the Fermi level are averaged over about 0.1 eV, so beside a steep edge they take in its tail.", "The rest of the states lies in shells that aren't named, such as most elements' outer s, or in no orbital, as between the atoms. Most metals' empty p shells aren't projected on, so their neighbours' counts and shares take in part of that weight.", "The remaining notes are on the crystal's structure and ground state.", "r²SCAN puts the magnetic metals Cr, Fe and Co too low in energy beside many of their compounds, so one that has been made can seem unstable, most of all where that element is among its competing phases."], "structure": {"cell": {"a": 10.326, "c": 3.069}, "sites": [["Zr", "4g", 0.1777, 0.6777, 0], ["Ti", "2c", 0, 0.5, 0.5], ["Ti", "8j", 0.0588, 0.2044, 0.5], ["Co", "4g", 0.3712, 0.8712, 0], ["Rh", "2a", 0, 0, 0]], "relaxed_in": "r²SCAN", "starting_structure": "a calculated one from the Alexandria database"}, "values": {"filled_shells": {"Zr 4d": {"electrons_per_atom": 3.2, "centre_eV": -1.63, "lower_mark_eV": -3.5, "upper_mark_eV": -0.3}, "Ti 3d": {"electrons_per_atom": 2.9, "centre_eV": -1.8, "lower_mark_eV": -3.7, "upper_mark_eV": -0.3}, "Co 3d": {"electrons_per_atom": 7.9, "centre_eV": -2.29, "lower_mark_eV": -3.2, "upper_mark_eV": -1.2}, "Rh 4d": {"electrons_per_atom": 8.3, "centre_eV": -3.43, "lower_mark_eV": -4.3, "upper_mark_eV": -2.1}}, "states_at_the_fermi_level_per_eV_per_atom": 0.91, "mean_states_per_eV_per_atom_in_ranges_from_the_fermi_level": {"−1.5 to 0 eV": 0.96, "−0.3 to 0 eV": 0.85, "0 to 0.3 eV": 0.86, "0 to 1.5 eV": 1.26}, "shares_at_the_fermi_level_percent": {"Ti 3d": 48, "Zr 4d": 24, "Co 3d": 8, "Rh 4d": 3, "the rest": 17}, "states_at_the_fermi_level_per_eV_per_atom_of_its_element": {"Zr 4d": 1.07, "Ti 3d": 0.88, "Co 3d": 0.37, "Rh 4d": 0.26}}, "ground_state": {"method": "r²SCAN", "program": "our DFT code", "energy_above_hull_meV_per_atom": 57, "magnetic_order": "none"}, "notes_on_the_results": {"notes": ["Within 1.5 eV of the Fermi level the density of states, per eV and atom and averaged over about 0.1 eV, is highest (1.92) at +1.30 eV. Within 1.5 eV of the Fermi level it is lowest (0.73) at −1.20 eV."]}, "run_times": {"this_property": ["Our DFT code, r²SCAN single point with density of states (20 atoms, 192 k-points, 1,029-point k-mesh for the density of states): 1.8 min on 16 vCPUs (Intel Xeon)."]}}